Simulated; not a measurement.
{"formula": "Ti4MnIn3", "space_group": "P4/mmm", "property": "altermagnetism and spin splitting", "method": {"name": "r²SCAN", "program": "dft", "known_error": "Its classing of a given order agreed with a second analysis for all 137 antiferromagnets in our tests, so it is as sure as the calculated order and structure."}, "notes": ["The remaining notes are on the crystal's structure and ground state.", "r²SCAN can give a metal moments that are too large, or that the real one lacks, and can choose the wrong order."], "values": {"is_altermagnet": false, "largest_spin_moment_within_a_sphere_μB": 0.91}, "structure": {"cell": {"a": 3.017, "c": 15.477}, "sites": [["Ti", "2g", 0, 0, 0.0907], ["Ti", "2g", 0, 0, 0.3635], ["Mn", "1c", 0.5, 0.5, 0], ["In", "1d", 0.5, 0.5, 0.5], ["In", "2h", 0.5, 0.5, 0.2303]], "relaxed_in": "r²SCAN", "starting_structure": "a calculated one from the Alexandria database"}, "ground_state": {"method": "r²SCAN", "program": "dft", "energy_above_hull_meV_per_atom": 49, "magnetic_order": "antiferromagnetic"}, "notes_on_the_results": {"notes": ["In the calculated order, spins are opposed in all of the Mn–Ti1 pairs at 2.55 Å and in none of the Ti1–Ti1 pairs at 2.81 Å. An element's sites are numbered as they come in the structure. The real crystal's pattern can be another.", "It isn't an altermagnet, since a translation takes one spin's atoms to the other's, which makes the two spins' bands the same at every k-point. None of the orders that were searched is one."]}}